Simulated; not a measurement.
{"formula": "RbAu(SeO4)2", "space_group": "C2/m", "property": "effective masses", "method": {"name": "r²SCAN without spin–orbit coupling or phonons, as the bare bands' conductivity masses, averaged over each edge's carriers at 300 K", "program": "The DFT code and BoltzTraP2 26.3.1"}, "notes": ["A carrier's mass is the harmonic mean over directions.", "The distance to the next band is the least at one k-point, among the states within 0.1 eV of the edge.", "Spin–orbit coupling on its heavy atoms can change the masses markedly.", "Values are capped at 50 mₑ. A heavier mass is only rough, and the interpolation's noise can make it far too light.", "Coordinates of k are in the reciprocal axes of the conventional cell.", "The remaining notes are on the crystal's structure and ground state.", "In our tests on compounds of Rh, Ir, Pd, Pt or Au with oxygen or a halogen, the gap in r²SCAN was typically 30 to 50% narrower than HSE06's, which may itself be too wide."], "caution": "Some of these results are doubtful; see the notes after them.", "structure": {"cell": {"a": 10.772, "b": 5.27, "c": 7.485, "beta": 116.6}, "sites": [["Rb", "2a", 0, 0, 0], ["Au", "2d", 0, 0.5, 0.5], ["Se", "4i", 0.1991, 0, 0.6552], ["O", "4i", 0.1739, 0, 0.4264], ["O", "4i", 0.3557, 0, 0.8302], ["O", "8j", 0.117, 0.2486, 0.7062]], "relaxed_in": "r²SCAN", "starting_structure": "a measured one from the Crystallography Open Database"}, "values": {"electron_mass_mₑ": 2.0, "electron_masses_by_direction_mₑ": {"along b": 0.7, "at 13° from the normal to the bc plane": 20, "at 13° from c": "over 50"}, "electron_density_of_states_mass_mₑ": 6.6, "effective_density_of_conduction_states_at_300_K_per_cm3": 4.3e+20, "conduction_bottom_at": "near k = (0.02, 0.5, −0.47)", "distance_to_the_next_conduction_band_eV": 3.07, "hole_mass_mₑ": 5.1, "hole_masses_by_direction_mₑ": {"along b": 1.8, "at 12° from the normal to the bc plane": 32, "at 12° from c": "over 50"}, "hole_density_of_states_mass_mₑ": 12, "effective_density_of_valence_states_at_300_K_per_cm3": 1.1e+21, "valence_top_at": "zone-boundary point k = (0.5, 0.5, 0)", "distance_to_the_next_valence_band_eV": 0.41}, "ground_state": {"method": "r²SCAN", "program": "dft", "energy_above_hull_meV_per_atom": 0, "magnetic_order": "none"}, "notes_on_the_results": {"notes": ["Electrons, whose edge lies at a point near k = (0.02, 0.5, −0.47): 0.70 mₑ along b, 19.5 at 13° from the normal to the bc plane and 64 at 13° from c, with a harmonic mean of 1.99. Their density-of-states mass, with all bands and valleys, is 6.61 mₑ. At the edge's own wavevector, the next band lies 3.61 eV higher. Among the states within 0.1 eV of the edge, that vertical distance falls to about 3.07 eV.", "The valence band comes within 0.02 eV of its top at a point near k = (0.02, 0.5, −0.47) too.", "Holes, whose edge lies at the zone-boundary point k = (0.5, 0.5, 0): 1.82 mₑ along b, 32.0 at 12° from the normal to the bc plane and 280 at 12° from c, with a harmonic mean of 5.13. Their band comes within 0.02 eV of that edge at a point near k = (0.02, 0.5, −0.47), where the gap counts as direct. Their density-of-states mass, with all bands and valleys, is 12.4 mₑ. At the edge's own wavevector, the next band lies 0.62 eV lower. Among the states within 0.1 eV of the edge, that vertical distance falls to about 0.41 eV.", "The gap of these bands, 1.88 eV, is well under HSE06's with spin–orbit coupling, 3.27, so their edges may be other states than the real ones, or have other shapes."], "on_the_method": {"known_error": "We have no test on bands as narrow as its holes', whose masses depend strongly on the functional, and whose real carriers often hop as small polarons."}}, "run_times": {"this_property": ["r²SCAN single point with band energies, 5 runs (12 atoms, 60 k-points): from 9 s (bands at 85 k-points) to 17 s (bands at 320 k-points) on 16 vCPUs (AMD EPYC), summing to 63 s.", "r²SCAN single point with band energies (12 atoms, 60 k-points, bands at 1 k-point): 7 s on 4 vCPUs (AMD EPYC).", "BoltzTraP2, band interpolation and Boltzmann transport (12 atoms, 4 bands, 593 irreducible k-points): 9 s on 4 vCPUs (AMD EPYC).", "Together these used 18 vCPU-minutes."]}}